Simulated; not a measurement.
{"formula": "MnCr2GeTe6", "space_group": "R3", "property": "relaxed structure and formation energy", "method": {"name": "r²SCAN+rVV10", "program": "dft"}, "notes": ["A learned potential took the relaxation's first steps, and DFT finished it. No distortion of lower symmetry was looked for, except any that an order of spins or orbitals brings, so the crystal may be unstable against one.", "The values with spin–orbit coupling rest on a further run, with no atom moved and the spins started along c. All the others leave it out.", "The hull is built from a list of measured and predicted phases of these elements, in the same method. Most of those were relaxed by a learned potential and then loosely by DFT, which in a few left the potential's cell as it was.", "In our tests the cohesive energies of 22 transition metals missed by 0.4 eV per atom on average, and a compound carries its elements' errors in proportion.", "The states at the Fermi level are averaged over about 0.1 eV.", "A label such as Cr1 counts that element's sites, in the structure's order.", "Our list of phases has no other structure of this formula, so none was compared.", "r²SCAN+rVV10 can give a metal moments that are too large, or that the real one lacks, and can choose the wrong order."], "structure": {"cell": {"a": 6.987, "c": 18.634}, "sites": [["Mn", "3a", 0, 0, 0], ["Cr", "3a", 0, 0, 0.193], ["Cr", "3a", 0, 0, 0.6894], ["Ge", "3a", 0, 0, 0.4951], ["Te", "9b", 0.0199, 0.6707, 0.2645], ["Te", "9b", 0.0374, 0.3549, 0.7619]], "relaxed_in": "r²SCAN+rVV10", "before_relaxation": {"source": "a calculated one from the Alexandria database", "space_group": "R3", "cell": {"a": 7.014, "c": 18.584}, "sites": [["Mn", "3a", 0, 0, 0], ["Cr", "3a", 0, 0, 0.193], ["Cr", "3a", 0, 0, 0.6881], ["Ge", "3a", 0, 0, 0.4937], ["Te", "9b", 0.0164, 0.6688, 0.2648], ["Te", "9b", 0.0433, 0.3555, 0.7609]]}}, "values": {"formation_energy_eV_per_atom": -0.293, "energy_above_hull_meV_per_atom": 92, "cohesive_energy_eV_per_atom": 3.3, "band_gap_eV": 0.0, "states_at_fermi_level_per_eV_per_atom": 0.29, "unenhanced_sommerfeld_coefficient_mJ_per_K2_per_mol_of_atoms": 0.69, "density_g_per_cm3": 6.31, "volume_Å3_per_atom": 26.26, "magnetic_order": "ferromagnetic", "kind_of_order_is_decided_in_this_method": true, "net_moment_μB_per_formula_unit": 9.29, "formation_energy_with_spin_orbit_eV_per_atom": -0.29, "band_gap_with_spin_orbit_eV": 0.0, "states_at_fermi_level_with_spin_orbit_per_eV_per_atom": 0.29, "dimensions_of_bonding": 3, "is_polar": true, "nearest_neighbours_Å": {"Cr–Te": 2.72, "Mn–Te": 2.73, "Ge–Te": 2.81}, "neighbours": {"Mn": "6 Te (3 at 2.73 and 3 at 2.77 Å) [MnTe₆ octahedron, angles 83 to 100°]", "Cr1": "6 Te (3 at 2.72 and 3 at 2.80 Å) [CrTe₆ octahedron, angles 82 to 98°]", "Cr2": "6 Te (3 at 2.72 and 3 at 2.79 Å) [CrTe₆ octahedron, angles 85 to 97°]", "Ge": "6 Te (3 at 2.81 and 3 at 2.92 Å) [GeTe₆ octahedron, angles 82 to 102°]", "Te1": "2 Cr at 2.72 and 2.79 Å, 1 Mn at 2.73 Å and 1 Ge at 2.92 Å", "Te2": "2 Cr at 2.72 and 2.80 Å, 1 Mn at 2.77 Å and 1 Ge at 2.81 Å"}, "shortest_distances_of_other_pairs_Å": {"Mn–Cr": 3.6, "Cr–Ge": 3.62}, "lowest_mixture_of_other_formulas": [{"formula": "CrGeTe3", "space_group": "R-3", "share_of_atoms": 0.5, "formation_energy_eV_per_atom": -0.301, "structure_is_from": "the Materials Project"}, {"formula": "MnCr2Te4", "space_group": "Fd-3m", "share_of_atoms": 0.28, "formation_energy_eV_per_atom": -0.494, "structure_is_by_analogy": true}, {"formula": "Mn2CrTe6", "space_group": "P-31m", "share_of_atoms": 0.18, "formation_energy_eV_per_atom": -0.409, "structure_is_from": "Alexandria"}, {"formula": "MnTe", "space_group": "P4/nmm", "share_of_atoms": 0.04, "formation_energy_eV_per_atom": -0.568, "structure_is_from": "our own calculations"}], "energy_above_that_mixture_meV_per_atom": 92}, "notes_on_the_results": {"notes": ["Through its 6 Te, Mn shares a face with 1 Cr, edges with 3 Cr, and corners with 3 Cr and 6 Ge. Through its 6 Te, Cr1 shares a face with 1 Mn, edges with 3 Ge, and corners with 3 Mn and 6 Cr (Cr–Te–Cr 133 to 137°). Through its 6 Te, Cr2 shares a face with 1 Ge, edges with 3 Mn, and corners with 6 Cr (Cr–Te–Cr 133 to 137°) and 3 Ge. Through its 6 Te, Ge shares a face with 1 Cr, edges with 3 Cr, and corners with 6 Mn and 3 Cr.", "The formation energy is relative to antiferromagnetic δ-Mn (lower in r²SCAN+rVV10 than its usual form), antiferromagnetic bcc Cr, diamond Ge and trigonal Te.", "The MnTe in the mixture lies 12 meV per atom below its usual form, which is in space group P6_3/mmc (COD 1537607).", "It has no gap, as the valence and conduction bands overlap, by at least 0.65 eV.", "With spin–orbit coupling it has no gap, as the valence and conduction bands, of both spins together, overlap by at least 0.52 eV. Without it there is none, as they overlap by at least 0.55 eV. The two overlaps come from different k-points, so a change in them needn't all be the coupling's."], "on_the_method": {"known_error": "On compounds with a large volume per atom in our tests, it missed measured formation enthalpies by 0.06 eV per atom and volumes by 1.7% on average. Its competing phases and elements may have used any of our builds. Put on one zero, their energies agreed within 0.13 meV per atom in nine of ten, but about one magnetic run in fifty ended in another state."}}, "run_times": {"relaxation_and_ground_state": ["The learned potential PET-OMat, first guess at the structure, which DFT may not use (10 atoms): 8 s on 4 vCPUs (Intel Xeon).", "r²SCAN+rVV10 single point (10 atoms, 50 k-points, spin-polarised): 28 s on 4 vCPUs (Intel Xeon).", "r²SCAN+rVV10 single point, 19 runs (spin-polarised): from 7 s (10 atoms, 5×5×5 k-mesh, light settings) to 2.0 min (20 atoms, 168 k-points) on 16 vCPUs, summing to 7.8 min.", "r²SCAN+rVV10 relaxation, 2 runs (spin-polarised, 5 steps): 41 s (10 atoms, 162 k-points) and 1.8 min (20 atoms, 72 k-points) on 16 vCPUs (Intel Xeon).", "r²SCAN+rVV10 single point with band energies, 3 runs (10 atoms, 7×7×7 k-mesh, spin-polarised): from 14 s (bands at 15 k-points) to 57 s (bands at 138 k-points) on 16 vCPUs, summing to 88 s.", "r²SCAN+rVV10 single point with density of states (10 atoms, 81 k-points, 648-point k-mesh for the density of states, spin-polarised): 21 s on 16 vCPUs (AMD EPYC).", "r²SCAN+rVV10+SOC single point with density of states (10 atoms, 81 k-points, 648-point k-mesh for the density of states): 50 s on 16 vCPUs (AMD EPYC).", "r²SCAN+rVV10+SOC single point with band energies (10 atoms, 81 k-points, bands at 16 k-points): 84 s on 16 vCPUs (Intel Xeon).", "Together these used 3.9 vCPU-hours."]}}